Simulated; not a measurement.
{"formula": "CoB2O4", "space_group": "C2/c", "property": "refractive index and optical absorption", "method": {"name": "r²SCAN+U by independent particles, moved to HSE06's gap, without excitons, local fields, phonons or spin–orbit coupling", "program": "dft", "known_error": "We have no test on magnets, and in our tests on 54 other crystals with direct gaps over 1.2 eV, it missed the refractive index measured below the gap by 3% on average."}, "notes": ["In a magnet one shift for all transitions is crude, and those within an ion's own shell, which colour many such crystals, are missing.", "The onsets share the error of HSE06's gap. In our tests on 44 magnetic insulators of 3d metals, HSE06 missed the measured gap, mostly an edge of absorption, by 0.7 eV on average, and was usually too wide.", "The remaining notes are on the crystal's structure and ground state.", "In our tests on oxides, the gap in r²SCAN with a U missed measured ones by 0.5 eV on average, and was about as often too wide as too narrow.", "r²SCAN+U can choose the wrong magnetic order, or give one to a crystal that really has none."], "structure": {"cell": {"a": 9.354, "b": 5.616, "c": 4.429, "beta": 108.42}, "sites": [["Co", "4e", 0, 0.1568, 0.25], ["B", "8f", 0.1865, 0.3922, 0.875], ["O", "8f", 0.139, 0.4131, 0.533], ["O", "8f", 0.1448, 0.1527, 0.9781]], "relaxed_in": "r²SCAN+U (U = 2.3 eV on Co)", "starting_structure": "a calculated one from the Materials Project"}, "values": {"refractive_index_at_long_wavelengths": 1.8, "electronic_permittivity": 3.24, "refractive_index_at_589_nm": 1.82, "refractive_index_at_589_nm_by_polarisation": {"perpendicular to the ab plane": 1.8, "along b": 1.83, "along a": 1.83}, "birefringence_at_long_wavelengths": 0.024, "birefringence_at_589_nm": 0.03, "abbe_number": 57, "onset_of_direct_absorption_at_1_per_μm_eV": 4.28, "onset_above_band_gap_eV": 0.03, "onset_of_direct_absorption_at_10_per_μm_eV": 5.79, "direct_absorption_at_589_nm_per_μm": 0, "efficiency_of_an_ideal_solar_cell_0.5_μm_thick_by_direct_absorption_percent": 0.0}, "ground_state": {"method": "r²SCAN+U", "program": "dft", "energy_above_hull_meV_per_atom": 47, "magnetic_order": "antiferromagnetic"}, "notes_on_the_results": {"notes": ["Every transition is moved up by 1.10 eV, which makes the least direct gap 4.28 eV, as in HSE06. The band gap in HSE06 is 4.25 eV, and without phonons nothing is absorbed between the two.", "The transition across r²SCAN+U's least direct gap is weak: its Kane energy 2|p|²/m is 0.07 eV, as a mean over polarisations. No transition at that point up to 3.0 eV higher has a mean Kane energy of 1 eV.", "Some polarisation reaches 1 per μm at 4.28 eV, and at 4.92 eV all of them do, a spread of 0.64 eV. The first polarisation lies at 26° from c and the last along c, 24° apart. In between, the strongest absorption falls back to 1.3 per μm, at 4.61 eV.", "Up to 11 eV, the mean ε₂, smoothed, has a peak of 1.1 at 6.6 eV."]}, "run_times": {"this_property": ["HSE06 single point with band energies (28 atoms, 30 k-points, bands at 1 k-point, spin-polarised): 73 s on 16 vCPUs (AMD EPYC).", "r²SCAN+U single point with independent-particle optics, 2 runs (28 atoms, 216 k-points, spin-polarised): 66 s (1 k-point for the optics, 58 empty bands) and 24 min (80 empty bands) on 16 vCPUs (AMD EPYC).", "Together these used 7.1 vCPU-hours."]}}